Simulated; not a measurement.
{"material": "amorphous SiO₂/largely crystalline HfO₂ with an oxide layer of 75% Ge and 25% B", "family": "dipole layers between amorphous silica and largely crystalline hafnia", "design": {"dopant": "Ge", "codopant": "B", "share": 25}, "added_cations_1e14_per_cm2": {"B": 1.81, "Ge": 5.44}, "method": "Learned potentials made this structure. NEP89 quenched the two films, and PET-MAD relaxed them, and then, with every mass set to 25 u, melted the middle of the stack at 5000 K, held it at 3200 K for 4.5 ps, cooled it to 1400 K in 9 ps and then to 100 K, and relaxed it. r²SCAN at 500 eV (PAW, Γ point, dipole correction) then relaxed it for up to 12 steps, towards 0.12 eV/Å. Atoms tagged 0 stayed where the potentials put them, and those tagged 2 moved as one body. The undoped stacks' and crystalline oxides' values were calculated beforehand in the DFT code, with the same PAW files. A threshold shift is the vacuum step of a blank, which is the same stack with a layer of HfO₂, less this stack's.", "check_against_measurements": "This method missed its check: for six elements, differences between mean shifts were 0.32 V off, where 0.25 was allowed and predicting no change gives 0.44. That supports a large change's direction, and not its size. The other quantities are unchecked. No measured shift was compared for B. No measured shift was compared for Ge.", "limits": "There is no silicon channel, gate metal or fixed charge, and the layer was put at the interface by hand. The potentials have no explicit long-range electrostatics. PET-MAD's energies favour large dipoles more than r²SCAN's do, so it probably exaggerates differences between layers. The slab's free faces can set its gap. The melt's height is fixed by an assumed volume for each oxide, which the added thickness mostly repeats.", "note": "This is one small glass. Its step scatters from glass to glass by 0.6 to 1.2 V, depending on the layer, so only the mean of many is a prediction. A state's shares are as the DFT code divides it among the atoms, and another division would give other shares.", "zero_of_the_shifts": "The blank only adds HfO₂ to HfO₂, which should shift nothing, yet its vacuum step lies 0.26 ± 0.05 V from that of the stack with no layer, for an unknown cause. So the zero of these shifts is unsure by about that much, and those from the blank were mostly more negative than the measured ones. This layer's mean shift is negative from the blank and positive from the stack with no layer, so the calculation doesn't show which way it moves a threshold.", "threshold_shift_of_all_cells_V": {"mean": -0.161, "standard_error": 0.087, "cells": 124, "mean_from_the_stack_with_no_layer": 0.099}, "r2SCAN": {"vacuum_step_hafnia_less_silica_eV": -1.891, "slab_gap_eV": 4.271, "highest_filled_state_shares": {"O": 0.95, "Si": 0.0, "Hf": 0.05, "Ge": 0.0, "B": 0.0}, "lowest_empty_state_shares": {"O": 0.52, "Si": 0.01, "Hf": 0.32, "Ge": 0.14, "B": 0.0}, "threshold_shift_V": -0.053, "largest_force_left_eV_per_angstrom": 0.097, "dopants": {"B": {"effective_coordination_number": 2.98, "oxygen_bond_angstrom": 1.373, "share_of_its_oxygens_on_Si": 0.67, "share_of_its_oxygens_on_Hf": 0.33}, "Ge": {"effective_coordination_number": 4.14, "oxygen_bond_angstrom": 1.763, "share_of_its_oxygens_on_Si": 0.26, "share_of_its_oxygens_on_Hf": 0.65}}, "Si_O_Si_bridges": 43, "oxygens_on_one_Si": 10, "O_O_bonds": 0}, "structure_from_the_learned_potentials": {"cell_angstrom": [10.5, 10.5, 29.0], "elements": "O O O O O Si Si O Si Si Si Si O O O O O O Si O O O Si O Si Si O Si Si O O O O O O Si O O O O Si O O O O Si Si Si O O O Si Si Si O O O O O O O Si O O O Si O O Si Si O O Hf Hf O Hf Hf O Hf O O O O O Hf O O O O Hf O O Hf Hf Hf Hf Hf O Hf O O Hf Hf O O O O O O O O Hf O O Hf O Hf O O O O O Hf O O Hf O O O O O Hf O O O O Hf O Hf O O O Hf O Ge B O O Ge Ge Ge O O O O O O O B O Ge Ge O O O O O", "tags": "11100010101011010011110001001100010111001110101101010011110111000111000021212112221112111112212111112221211122222222222121111112212221112112122211111111111111111111111", "positions_angstrom": [[7.061, 0.572, 9.593], [1.106, 7.729, 9.658], [7.742, 7.19, 12.198], [3.056, 2.138, 5.3], [9.836, 2.84, 7.592], [6.588, 8.017, 8.549], [8.512, 5.798, 11.852], [6.633, 6.939, 7.345], [2.622, 8.227, 9.308], [5.746, 5.693, 6.857], [7.377, 3.15, 10.812], [9.728, 3.36, 6.038], [9.157, 9.866, 10.544], [1.33, 4.596, 13.419], [7.892, 8.933, 8.395], [2.684, 2.912, 11.691], [4.562, 0.267, 6.467], [6.863, 2.815, 7.532], [6.482, 8.073, 11.668], [3.897, 6.523, 14.53], [4.199, 1.635, 13.536], [6.334, 7.575, 10.105], [1.737, 2.535, 6.133], [1.404, 1.349, 7.21], [3.181, 6.99, 6.713], [0.603, 6.213, 10.014], [0.522, 5.616, 8.542], [4.098, 9.515, 7.334], [9.878, 10.251, 11.956], [7.473, 1.036, 18.021], [2.936, 9.624, 8.485], [5.341, 8.984, 8.223], [10.031, 4.957, 6.163], [0.641, 9.223, 12.012], [1.696, 6.51, 6.311], [2.299, 4.455, 12.097], [3.107, 8.566, 10.824], [2.467, 0.39, 11.992], [3.284, 7.019, 8.347], [5.412, 4.876, 8.218], [3.546, 1.56, 12.044], [0.466, 1.766, 9.716], [7.048, 1.916, 11.843], [1.871, 3.975, 6.902], [3.773, 5.053, 12.444], [6.883, 3.196, 5.938], [4.177, 7.985, 13.89], [4.41, 5.116, 13.924], [3.531, 8.483, 6.211], [2.806, 8.63, 13.358], [0.426, 2.668, 5.178], [2.252, 9.308, 12.009], [5.512, 3.273, 8.333], [0.095, 1.511, 8.165], [9.683, 6.18, 10.782], [6.578, 9.702, 11.729], [1.659, 5.315, 10.884], [2.077, 3.866, 16.87], [6.562, 4.777, 5.808], [4.732, 1.044, 11.041], [4.077, 4.659, 18.343], [8.409, 10.238, 9.156], [9.449, 0.382, 8.067], [4.343, 6.039, 6.132], [8.344, 2.953, 5.33], [6.319, 0.664, 11.069], [6.03, 3.068, 9.856], [5.262, 7.815, 12.715], [0.892, 5.282, 7.003], [4.426, 1.811, 6.091], [4.299, 2.592, 7.514], [5.72, 2.302, 5.242], [7.523, 1.821, 23.392], [0.437, 2.831, 19.663], [2.27, 0.678, 23.812], [9.238, 0.04, 18.162], [4.022, 1.828, 23.392], [5.892, 9.331, 20.111], [6.647, 1.986, 16.42], [2.267, 5.932, 23.82], [0.519, 3.081, 21.813], [9.27, 8.371, 23.761], [6.918, 3.553, 17.982], [5.088, 7.233, 17.758], [4.007, 3.114, 19.733], [5.774, 0.678, 23.815], [0.238, 6.679, 18.275], [5.917, 6.784, 19.935], [8.293, 8.629, 17.873], [7.252, 2.478, 19.65], [0.108, 4.301, 18.306], [0.517, 5.607, 22.005], [4.017, 7.082, 23.39], [0.653, 8.092, 19.728], [9.27, 9.739, 22.283], [2.042, 5.454, 18.128], [5.97, 5.366, 18.405], [5.405, 1.73, 19.645], [7.639, 8.031, 19.74], [9.388, 6.93, 20.305], [9.267, 5.93, 23.822], [0.519, 1.824, 23.393], [5.771, 9.742, 22.287], [2.099, 1.557, 15.472], [5.769, 5.934, 23.819], [3.665, 9.307, 17.891], [5.854, 4.198, 20.178], [2.121, 4.276, 20.093], [7.522, 0.356, 21.994], [5.769, 3.12, 23.767], [9.271, 3.116, 23.775], [2.269, 9.745, 22.283], [2.266, 8.373, 23.755], [0.519, 8.333, 21.803], [7.52, 7.078, 23.392], [0.519, 0.36, 21.997], [9.269, 4.488, 22.3], [7.529, 3.079, 21.814], [5.766, 8.374, 23.761], [0.561, 1.601, 17.74], [4.02, 8.334, 21.803], [9.153, 4.189, 20.212], [8.449, 7.037, 16.396], [2.312, 9.591, 20.147], [9.115, 5.061, 13.162], [2.225, 0.119, 18.431], [7.096, 3.526, 15.272], [7.524, 8.328, 21.805], [4.019, 5.606, 22.006], [7.947, 8.361, 15.108], [4.023, 0.36, 21.999], [5.77, 4.494, 22.297], [2.272, 3.119, 23.767], [4.679, 1.804, 16.448], [9.291, 1.655, 19.657], [7.997, 6.125, 18.365], [0.518, 7.08, 23.389], [10.223, 3.252, 15.262], [4.337, 8.116, 19.668], [9.268, 0.673, 23.813], [9.227, 9.475, 20.109], [7.522, 5.606, 22.006], [2.267, 4.492, 22.296], [4.021, 3.081, 21.81], [10.34, 4.786, 14.368], [6.704, 4.791, 15.094], [9.034, 10.03, 13.284], [10.104, 1.377, 11.851], [0.981, 2.653, 16.327], [3.682, 2.242, 15.09], [9.531, 5.561, 19.124], [0.621, 9.5, 18.235], [9.476, 0.048, 16.159], [2.382, 1.796, 19.512], [7.463, 4.7, 11.258], [7.039, 0.625, 15.066], [9.954, 6.039, 15.538], [2.476, 7.063, 19.583], [9.983, 2.019, 10.65], [2.534, 6.888, 16.791], [3.887, 7.943, 16.685], [8.38, 10.048, 14.894], [6.879, 5.763, 16.094], [6.024, 5.126, 13.936], [4.51, 8.793, 15.285], [3.87, 3.964, 14.904], [8.908, 2.804, 10.294]]}, "structure_after_r2SCAN": {"cell_angstrom": [10.5, 10.5, 29.0], "elements": "O O O O O Si Si O Si Si Si Si O O O O O O Si O O O Si O Si Si O Si Si O O O O O O Si O O O O Si O O O O Si Si Si O O O Si Si Si O O O O O O O Si O O O Si O O Si Si O O Hf Hf O Hf Hf O Hf O O O O O Hf O O O O Hf O O Hf Hf Hf Hf Hf O Hf O O Hf Hf O O O O O O O O Hf O O Hf O Hf O O O O O Hf O O Hf O O O O O Hf O O O O Hf O Hf O O O Hf O Ge B O O Ge Ge Ge O O O O O O O B O Ge Ge O O O O O", "tags": "11100010101011010011110001001100010111001110101101010011110111000111000021212112221112111112212111112221211122222222222121111112212221112112122211111111111111111111111", "positions_angstrom": [[7.149, 0.574, 9.602], [1.164, 7.701, 9.705], [7.89, 7.154, 12.153], [3.056, 2.138, 5.3], [9.836, 2.84, 7.592], [6.588, 8.017, 8.549], [8.642, 5.732, 11.891], [6.633, 6.939, 7.345], [2.658, 8.226, 9.316], [5.746, 5.693, 6.857], [7.416, 3.125, 10.814], [9.728, 3.36, 6.038], [9.267, 9.82, 10.502], [1.565, 4.602, 13.307], [7.892, 8.933, 8.395], [2.868, 2.866, 11.629], [4.562, 0.267, 6.467], [6.863, 2.815, 7.532], [6.618, 8.025, 11.63], [4.022, 6.443, 14.402], [4.469, 1.575, 13.441], [6.399, 7.53, 10.086], [1.737, 2.535, 6.133], [1.404, 1.349, 7.21], [3.181, 6.99, 6.713], [0.73, 6.158, 10.021], [0.522, 5.616, 8.542], [4.098, 9.515, 7.334], [10.0, 10.218, 11.902], [7.955, 1.019, 17.94], [2.936, 9.624, 8.485], [5.341, 8.984, 8.223], [10.031, 4.957, 6.163], [0.773, 9.212, 11.974], [1.696, 6.51, 6.311], [2.536, 4.425, 11.994], [3.208, 8.562, 10.808], [2.593, 0.376, 12.044], [3.284, 7.019, 8.347], [5.412, 4.876, 8.218], [3.706, 1.512, 12.003], [0.508, 1.774, 9.699], [7.084, 1.892, 11.847], [1.871, 3.975, 6.902], [4.034, 4.983, 12.32], [6.883, 3.196, 5.938], [4.317, 7.91, 13.803], [4.654, 5.081, 13.812], [3.531, 8.483, 6.211], [2.94, 8.598, 13.351], [0.426, 2.668, 5.178], [2.378, 9.296, 12.012], [5.512, 3.273, 8.333], [0.095, 1.511, 8.165], [9.864, 6.047, 10.866], [6.707, 9.653, 11.711], [1.886, 5.275, 10.777], [2.517, 3.782, 16.804], [6.562, 4.777, 5.808], [4.826, 0.946, 10.963], [4.547, 4.597, 18.234], [8.458, 10.207, 9.155], [9.449, 0.382, 8.067], [4.343, 6.039, 6.132], [8.344, 2.953, 5.33], [6.413, 0.616, 11.068], [6.065, 3.084, 9.86], [5.367, 7.736, 12.609], [0.892, 5.282, 7.003], [4.426, 1.811, 6.091], [4.299, 2.592, 7.514], [5.72, 2.302, 5.242], [8.01, 1.768, 23.289], [0.91, 2.776, 19.565], [2.758, 0.624, 23.709], [9.695, -0.001, 18.061], [4.51, 1.775, 23.289], [6.373, 9.274, 20.017], [6.963, 1.956, 16.398], [2.755, 5.878, 23.717], [1.007, 3.028, 21.71], [9.758, 8.318, 23.658], [7.396, 3.514, 17.88], [5.578, 7.203, 17.64], [4.489, 3.058, 19.629], [6.262, 0.624, 23.712], [0.72, 6.639, 18.202], [6.37, 6.732, 19.835], [8.748, 8.578, 17.792], [7.752, 2.446, 19.557], [0.573, 4.262, 18.227], [1.005, 5.553, 21.902], [4.505, 7.028, 23.287], [1.124, 8.055, 19.624], [9.758, 9.686, 22.18], [2.505, 5.388, 18.05], [6.423, 5.319, 18.294], [5.895, 1.692, 19.521], [8.105, 7.969, 19.652], [9.862, 6.875, 20.225], [9.755, 5.876, 23.72], [1.007, 1.771, 23.29], [6.259, 9.689, 22.184], [2.423, 1.516, 15.356], [6.257, 5.88, 23.716], [4.13, 9.264, 17.793], [6.337, 4.152, 20.074], [2.607, 4.222, 19.994], [8.01, 0.303, 21.892], [6.257, 3.066, 23.664], [9.758, 3.063, 23.672], [2.757, 9.692, 22.18], [2.754, 8.319, 23.652], [1.007, 8.279, 21.7], [8.008, 7.025, 23.289], [1.007, 0.306, 21.894], [9.757, 4.435, 22.197], [8.017, 3.026, 21.711], [6.254, 8.32, 23.658], [0.968, 1.556, 17.65], [4.508, 8.28, 21.7], [9.612, 4.145, 20.113], [8.835, 6.986, 16.324], [2.784, 9.557, 20.038], [9.246, 5.025, 13.233], [2.691, 0.076, 18.319], [7.262, 3.453, 15.15], [8.012, 8.275, 21.702], [4.506, 5.552, 21.904], [8.256, 8.295, 15.071], [4.511, 0.306, 21.896], [6.258, 4.44, 22.194], [2.759, 3.066, 23.664], [4.986, 1.768, 16.397], [9.776, 1.607, 19.594], [8.451, 6.077, 18.291], [1.006, 7.027, 23.286], [10.564, 3.248, 15.234], [4.812, 8.066, 19.575], [9.756, 0.619, 23.71], [9.707, 9.42, 20.005], [8.009, 5.552, 21.903], [2.755, 4.439, 22.193], [4.509, 3.028, 21.707], [10.615, 4.765, 14.295], [6.976, 4.754, 15.012], [9.141, 9.958, 13.207], [10.182, 1.348, 11.834], [1.359, 2.627, 16.247], [4.015, 2.192, 15.008], [9.999, 5.522, 19.028], [1.094, 9.463, 18.128], [9.863, -0.038, 16.049], [2.856, 1.755, 19.392], [7.567, 4.656, 11.31], [7.343, 0.549, 15.108], [10.361, 6.039, 15.465], [2.959, 7.016, 19.506], [10.03, 2.001, 10.644], [2.996, 6.837, 16.75], [4.335, 7.897, 16.609], [8.674, 9.982, 14.867], [7.294, 5.679, 16.023], [6.264, 5.194, 13.91], [4.819, 8.706, 15.146], [4.155, 3.902, 14.773], [8.946, 2.771, 10.303]]}, "run_times": ["melt and quench of 2 cells with the learned potential PET-MAD, 64 runs (167 atoms): 2,628 to 5,734 s each on 4 vCPUs (AMD EPYC, Intel Xeon).", "r²SCAN relaxation, 127 runs (167 atoms): 89 to 947 s each on 16 vCPUs (AMD EPYC, Intel Xeon).", "HSE06 single point, 4 runs (167 atoms): 550 to 1,149 s each on 16 vCPUs (AMD EPYC, Intel Xeon)."]}